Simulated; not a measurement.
{"material": "amorphous Si₆₃La₃₇ oxynitride with 22% N", "family": "silicate glasses and oxynitrides", "design": {"base": "Si", "second": "La", "second_percent": 37, "third": null, "third_percent": 0, "fourth": null, "fourth_percent": 0, "nitrogen": 22}, "nominal_atomic_percent": {"La": 14.04, "N": 13.65, "O": 48.4, "Si": 23.91}, "method": "One cell of this glass, which learned potentials quenched from the melt and DFT then relaxed. One cell's values scatter about the glass's. Springs kept the hot anions from pairing. So fast a quench leaves more disorder than a real glass has, and the composition may really crystallise or unmix. VASP then calculated the cells in r²SCAN+rVV10 at one k-point, without spin. A cell counts as relaxed if no force is over 0.15 eV/Å. A learned potential proposes how the ions follow a strain or a field, and directions in which it slides are pinned. That can leave one cell's modulus a fifth too high. The moduli are Voigt's averages, an upper bound. Neighbours are counted within 1.32 times the cation's usual distance to its three nearest anions, and their means are over the cations. The mean bond length averages each kind of bond's median. The formation energy is from the elements' crystals and molecules, whose runs had their own cutoff and k-meshes, with no correction. The electrons' responses are plain r²SCAN's. The spectrum is of independent electrons on a finer mesh, with the empty bands raised by HSE06's shift. Tauc's line is fitted where α is 30,000 to 200,000 per cm, and no gap is given where it ends well below the cells' lowest transitions. The index is at 633 nm, from ε∞ in a finite field, with that spectrum's dispersion.", "check_against_measurements": {"summary": "Against measurements on dense films and bulk glasses of oxides and oxynitrides, this method's mean error, and its root-mean-square error in a change, were: density 1% low and 5% (45 cases); Young's modulus 18% low and 21% (29 cases); index 1% high and 3% (34 cases); dielectric constant κ 3% low and 37% (76 cases); Tauc gap 13% low and 23% (31 cases, and 1 with no value). Over amorphous materials of all sorts, they were 1% high and 2% for 50 bond lengths, and 1% high and 13% for 53 coordination numbers. No formation energy or thermal conductivity was compared.", "properties": {"density": {"bar": "met", "least_change_taken_as_resolved": "12%"}, "Young's modulus": {"bar": "missed, with an error in a change of 21% (23% among films), against a bar of 11% and 64% for predicting no change", "least_change_taken_as_resolved": "26%"}, "refractive index": {"bar": "missed, with an error in a change of 4.1% among films, against a bar of 3.5% and 19% for predicting no change", "least_change_taken_as_resolved": "7%"}, "dielectric constant κ": {"bar": "missed, with an error in a change of 37% (45% among films), against a bar of 15% and 90% for predicting no change", "least_change_taken_as_resolved": "45%"}, "Tauc gap": {"bar": "missed, with an error in a change of 23%, against a bar of 9% and 39% for predicting no change", "least_change_taken_as_resolved": "26%"}, "mean bond length": {"bar": "missed, with an error in a change of 2.7% among films, against a bar of 2% and 22% for predicting no change", "least_change_taken_as_resolved": "4%"}, "mean coordination number": {"bar": "missed, with an error in a change of 13% (15% among films), against a bar of 10% and 69% for predicting no change", "least_change_taken_as_resolved": "17%"}}}, "atoms_in_the_cell": {"La": 14, "N": 14, "O": 50, "Si": 25}, "density_g_per_cm3": 4.344, "youngs_modulus_gpa": 99.808, "mean_coordination": 5.282, "mean_bond_length_angstrom": 2.108, "formation_energy_ev_per_atom": -2.851, "static_dielectric_constant": 13.205, "refractive_index": 1.871, "tauc_gap_ev": 5.056, "bulk_modulus_gpa": 75.078, "shear_modulus_gpa": 39.035, "electronic_dielectric_constant": 3.418, "hse06_gap_between_levels_at_gamma_ev": 4.883, "failures": [], "structure_from_the_learned_potential": {"cubic_cell_side_angstrom": 11.183, "positions_angstrom": {"La": [[10.274, 7.141, 5.737], [3.191, 4.135, 9.942], [5.826, 10.35, 8.098], [10.235, 3.759, 4.207], [7.357, 2.645, 7.973], [7.688, 11.022, 1.309], [9.953, 7.908, 1.943], [9.581, 9.097, 9.374], [4.146, 2.779, 6.012], [11.116, 1.78, 7.595], [7.698, 5.357, 0.091], [3.564, 7.79, 6.532], [5.589, 8.19, 2.992], [2.386, 8.688, 11.056]], "N": [[6.077, 1.175, 5.182], [10.01, 10.741, 2.424], [3.314, 0.217, 1.02], [2.344, 1.222, 5.606], [2.702, 7.361, 4.294], [5.917, 0.835, 10.925], [8.078, 8.949, 6.894], [7.976, 2.752, 10.604], [7.591, 8.298, 1.296], [10.89, 1.396, 4.6], [2.52, 3.004, 0.948], [1.476, 6.359, 7.118], [3.791, 10.52, 9.742], [5.161, 9.396, 0.65]], "O": [[1.904, 0.072, 7.865], [6.31, 6.006, 3.379], [2.378, 9.313, 2.62], [6.705, 10.209, 3.399], [5.385, 3.359, 9.901], [1.596, 2.982, 3.6], [7.826, 0.365, 7.434], [4.189, 3.151, 3.197], [0.463, 5.695, 4.218], [1.828, 9.657, 5.41], [4.272, 1.377, 7.986], [8.797, 5.762, 2.487], [6.798, 3.321, 3.741], [4.842, 5.79, 8.408], [8.741, 5.349, 5.005], [6.044, 3.391, 1.162], [10.047, 4.323, 11.001], [7.978, 7.623, 4.483], [10.319, 7.228, 8.02], [10.781, 1.95, 9.874], [2.687, 4.859, 5.357], [9.546, 10.875, 11.017], [2.461, 3.765, 7.699], [2.644, 5.15, 2.703], [9.129, 10.621, 5.075], [0.65, 5.652, 9.618], [1.219, 8.239, 9.147], [0.235, 9.352, 0.536], [5.808, 1.227, 2.528], [10.187, 10.58, 7.532], [4.725, 8.268, 8.601], [4.209, 10.741, 3.681], [8.443, 1.392, 3.515], [3.466, 6.59, 10.407], [8.439, 2.664, 5.779], [3.898, 10.158, 6.677], [6.04, 7.057, 10.567], [0.439, 6.357, 1.001], [0.729, 0.787, 0.71], [2.427, 1.645, 9.954], [5.927, 4.126, 6.816], [7.218, 9.36, 9.934], [0.275, 3.91, 6.29], [6.751, 6.623, 6.71], [9.562, 6.818, 10.741], [1.788, 0.515, 3.1], [5.651, 8.486, 5.429], [0.124, 8.401, 3.932], [9.444, 3.357, 8.43], [7.351, 5.133, 8.858]], "Si": [[2.511, 10.895, 6.316], [7.117, 8.004, 5.915], [1.697, 8.688, 4.034], [9.757, 0.368, 3.88], [9.587, 2.998, 10.042], [10.839, 5.788, 10.927], [3.008, 10.835, 2.582], [4.651, 10.904, 11.169], [6.315, 5.432, 7.693], [6.543, 8.571, 0.018], [8.803, 10.471, 6.664], [6.31, 2.464, 10.904], [5.72, 0.201, 3.857], [7.443, 2.086, 4.674], [1.332, 1.481, 4.297], [2.079, 5.819, 4.084], [3.145, 0.597, 8.874], [7.851, 6.023, 3.802], [5.696, 2.852, 2.643], [4.758, 6.987, 9.54], [2.177, 1.44, 0.426], [2.706, 3.543, 2.501], [0.66, 6.873, 8.487], [10.776, 10.833, 0.915], [1.625, 4.734, 6.677]]}}, "structure_relaxed_by_dft": {"cubic_cell_side_angstrom": 11.167, "positions_angstrom": {"La": [[10.253, 7.059, 5.752], [3.168, 4.123, 9.92], [5.812, 10.323, 8.058], [10.199, 3.743, 4.175], [7.348, 2.638, 7.974], [7.674, 11.034, 1.279], [9.944, 7.872, 1.959], [9.579, 9.074, 9.371], [4.139, 2.785, 5.97], [11.126, 1.797, 7.574], [7.702, 5.356, 0.086], [3.634, 7.72, 6.504], [5.622, 8.205, 2.97], [2.382, 8.683, 11.035]], "N": [[6.056, 1.173, 5.169], [9.985, 10.721, 2.42], [3.306, 0.206, 1.007], [2.347, 1.212, 5.598], [2.695, 7.356, 4.3], [5.912, 0.855, 10.906], [8.106, 8.906, 6.905], [7.98, 2.759, 10.612], [7.599, 8.259, 1.28], [10.874, 1.398, 4.593], [2.499, 3.003, 0.942], [1.505, 6.358, 7.111], [3.814, 10.511, 9.712], [5.172, 9.388, 0.651]], "O": [[1.901, 0.076, 7.859], [6.269, 5.996, 3.387], [2.336, 9.288, 2.612], [6.729, 10.214, 3.374], [5.388, 3.383, 9.892], [1.591, 2.989, 3.607], [7.81, 0.345, 7.436], [4.177, 3.15, 3.197], [0.452, 5.687, 4.196], [1.785, 9.659, 5.391], [4.276, 1.377, 7.948], [8.774, 5.706, 2.503], [6.787, 3.329, 3.754], [4.806, 5.76, 8.404], [8.685, 5.31, 5.03], [6.043, 3.416, 1.169], [10.046, 4.326, 10.993], [7.967, 7.59, 4.476], [10.317, 7.198, 8.021], [10.809, 1.976, 9.862], [2.681, 4.851, 5.343], [9.523, 10.874, 10.99], [2.431, 3.734, 7.685], [2.64, 5.156, 2.685], [9.093, 10.616, 5.076], [0.679, 5.64, 9.612], [1.207, 8.237, 9.153], [0.21, 9.324, 0.517], [5.793, 1.236, 2.517], [10.194, 10.582, 7.528], [4.682, 8.248, 8.613], [4.214, 10.69, 3.647], [8.437, 1.413, 3.503], [3.457, 6.571, 10.438], [8.432, 2.637, 5.79], [3.869, 10.1, 6.671], [6.028, 7.031, 10.554], [0.459, 6.353, 1.019], [0.725, 0.775, 0.703], [2.442, 1.644, 9.938], [5.915, 4.111, 6.799], [7.207, 9.338, 9.906], [0.248, 3.939, 6.273], [6.605, 6.65, 6.668], [9.576, 6.819, 10.726], [1.792, 0.522, 3.086], [5.679, 8.584, 5.413], [0.096, 8.372, 3.952], [9.432, 3.348, 8.422], [7.353, 5.166, 8.812]], "Si": [[2.496, 10.862, 6.308], [7.115, 8.016, 5.9], [1.674, 8.67, 4.043], [9.736, 0.366, 3.88], [9.587, 2.998, 10.035], [10.848, 5.782, 10.921], [2.995, 10.801, 2.563], [4.657, 10.897, 11.143], [6.283, 5.429, 7.667], [6.542, 8.548, 0.01], [8.806, 10.443, 6.668], [6.308, 2.482, 10.897], [5.712, 0.2, 3.844], [7.429, 2.079, 4.679], [1.336, 1.479, 4.29], [2.072, 5.815, 4.069], [3.154, 0.601, 8.852], [7.814, 5.981, 3.811], [5.689, 2.863, 2.645], [4.736, 6.959, 9.539], [2.174, 1.434, 0.426], [2.694, 3.544, 2.497], [0.683, 6.865, 8.478], [10.751, 10.808, 0.913], [1.618, 4.73, 6.665]]}}, "run_times": ["melt and quench on the learned potential PET-MAD-S 1.6 (with VASP's single points, to correct its pressure), 6 runs (100 to 103 atoms): 7,328 to 10,433 s each on 4 vCPUs (AMD EPYC).", "r²SCAN+rVV10 relaxation in VASP, 6 runs (100 to 103 atoms): 514 to 1,530 s each on 16 vCPUs (AMD EPYC, Intel Xeon).", "r²SCAN response to a field in VASP, 4 runs (100 to 103 atoms): 1,833 to 2,642 s each on 16 vCPUs (AMD EPYC).", "r²SCAN+rVV10 force constants in VASP, 4 runs (100 to 103 atoms): 785 to 924 s each on 16 vCPUs (AMD EPYC).", "r²SCAN+rVV10 elastic constants in VASP, 6 runs (100 to 103 atoms): 992 to 2,170 s each on 16 vCPUs (AMD EPYC, Intel Xeon).", "HSE06 levels in VASP, 4 runs (100 to 103 atoms): 212 to 469 s each on 16 vCPUs (AMD EPYC, Intel Xeon).", "r²SCAN optical spectrum in VASP, 4 runs (100 to 103 atoms): 584 to 1,593 s each on 16 vCPUs (AMD EPYC, Intel Xeon)."]}